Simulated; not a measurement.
{"formula": "Pr5Sn3", "space_group": "I4/mcm", "property": "magnetic moments under pressure", "method": {"name": "r²SCAN, from cells of slightly less and more volume with the shape and atoms relaxed, at 0 K", "program": "our DFT code", "known_error": "In our tests of r²SCAN on three strongly magnetic metals, the net moment's fall with pressure was within 12% of the measured one in two of them, but three times too small in YFe₂, and in 29 crystals whose d ln m/d ln V was 1 or more, another meta-GGA found no magnetic order in half, and typically differed by a factor of two in the rest; none of those tests used our PAW files with 4f in the core."}, "notes": ["The values leave out spin–orbit coupling.", "The remaining notes are on the crystal's structure and ground state.", "Pr is calculated as trivalent, with its 4f electrons held in the core, so their moment and levels are left out. Its PAW file is pslibrary's, regenerated with an added f projector that was set by agreement with VASP.", "The ground state's values with spin–orbit coupling are our DFT code's without it, plus the changes that VASP finds in r²SCAN, since our DFT code can't add it with our PAW files that hold 4f electrons in the core.", "r²SCAN can give a metal moments that are too large, or that the real one lacks, and can choose the wrong order."], "structure": {"cell": {"a": 12.631, "c": 6.399}, "sites": [["Pr", "4b", 0, 0.5, 0.25], ["Pr", "16k", 0.0826, 0.2154, 0], ["Sn", "4a", 0, 0, 0.25], ["Sn", "8h", 0.1602, 0.6602, 0]], "relaxed_in": "r²SCAN", "starting_structure": "a calculated one from the Materials Project"}, "values": {"log_moment_slope_with_log_volume": 1.19, "hydrostatic_bulk_modulus_GPa": 50.0}, "ground_state": {"method": "r²SCAN", "program": "our DFT code", "energy_above_hull_meV_per_atom": 0, "magnetic_order_without_4f_moments": "ferromagnetic"}, "notes_on_the_results": {"notes": ["With 2% less and more volume (steps of 0.02 in ln V), and the shape and atoms relaxed, in the same magnetic order, the pressure changes by +1.04 and −0.96 GPa, which is a bulk modulus of 50.0 GPa. Each 1% of volume changes a by 0.23% and c by 0.54%.", "The integral of the spin density's size, which is 0.47 μB per atom, changes by −2.53% when squeezed and by +2.21% when stretched, so d ln m/d ln V is 1.19. The net moment changes by −0.080 and +0.065 μB per formula unit."]}, "run_times": {"this_property": ["Our DFT code, r²SCAN relaxation in a fixed cell, 7 runs (16 atoms, 180 k-points, spin-polarised): from 37 s (2 steps) to 74 s (3 steps) on 16 vCPUs, summing to 6.6 min."]}}